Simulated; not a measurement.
{"series": "Scattering at the faces of NiAl (CsCl type), with a thin quenched layer of TaN", "what_changes": "the face", "about": "These values are gathered from the members' own records, and the series may have further members that aren't given here. A pair of members is compared in the methods that have both. The methods disagree on it if two put it in opposite orders, each by more than any stated margin, and it's otherwise too close to tell if one is within that margin. Signs are counted likewise. A percentage is null where the mean size is within the margin. Agreement between methods doesn't show that they're right.", "quantities": [{"quantity": "drift_lost", "methods_and_checks": ["Plane-wave PAW DFT in the DFT code gave the probabilities with which the face reflects each Bloch state at the Fermi level of a half-infinite crystal into each other one. Boltzmann's equation then gave what that costs a current along the face, with the crystal's own band velocities and one mean free path for all states. Nothing is fitted. Structures were relaxed in r²SCAN (with rVV10 under a sheet), in cells about 1 nm wide, but for steps and ordered layers. A learned potential first relaxed any defects and roughness, and annealed or melted any cover that was laid at random, which may have ordered. All methods share those structures. Faces and their endings were chosen by their geometry, and not by their energies. drift_lost is 0 for a face that keeps every electron's velocity along it, and 1 for a diffuse one, and it passes 1 where electrons are turned back. One minus it is the specularity that gives a thick film the same resistivity under Fuchs' boundary condition on this crystal's own Fermi surface. That isn't the one that the free-electron formula would fit, nor the share that keeps its wavevector. The added resistivity times the thickness is for one such face on a film that is much thicker than the mean free path, and doesn't depend on that path. Both are means over the current's directions in the face, unless one is named. A point defect's cross-section is the rise in drift_lost over the flat bare face's, times the area for each defect. The atoms are frozen. Left out are roughness on scales beyond the cell, any conduction by surface states or by a covering layer itself, collisions while an electron lingers at the face, and a thin film's own quantised bands. This method missed its lab check. The main method differed from 14 measured rises in resistivity of thin single-crystal films, of 6 elemental metals, by a factor of 1.8 on average (all too low), with a guessed roughness or cover and the other face diffuse. In the one magnet it was over fourfold too low. It differed from 12 measured effects of covering or roughening a face by a factor of 2.0 on average, and on differences between one metal's covers did hardly better than predicting none. Nearly all of those measurements are from one laboratory. No compound has a firm check. Earlier calculations of scattering at faces missed too. For adsorbates in eight small cells, a cutoff of 570 eV, a thicker slab and a denser self-consistent mesh each moved drift_lost by at most 1.5%, four times the summed k-points by at most 3% (but one bare face's by 7%), and a deeper and finer relaxation by at most 6%. Cells 1.5 times as wide moved it by at most 3% for four rough faces and by +13% for an oxidised one, and raised four lone adsorbates' cross-sections by 0 to 23%. A smearing of 0.2 eV can itself change a face's reflections. Quantum wave packets, in tight-binding models fitted to DFT, were run on wide unrelaxed films 4 to 10 nm thick, with a lifetime of 15 fs. Their rise over the bulk's resistivity was the following multiple of this model's for the same finite film: 1.07 to 1.4 for rough Cu(111) and Cu(100), 1.4 to 1.6 for rough Rh(111), 1.6 to 2.4 for rough Mo(100), 0.8 to 0.9 for flat Cu(111), 1.2 to 1.3 for flat Rh(111), and 1.6 to 1.9 for flat Mo(100). On flat Cu(100) they gave a rise of 2 to 4%, where this model gives under 0.5%."], "members": [{"member": "NiAl(100), ending in Al", "note": "Sample 2 of the layer is at least partly crystalline: in its most ordered slice of 16 heavy atoms, the strongest Bragg peak off the normal is 0.93 of the way from that of random places to a lattice's. Its two samples' drift_lost differs by 0.16.", "r²SCAN": 0.769, "PBEsol": 0.768, "LAK": 0.756}, {"member": "NiAl(110)", "note": "Its two samples' drift_lost differs by 0.08.", "r²SCAN": 1.022, "PBEsol": 1.014, "LAK": 1.014}], "agreement": {"margin": 0.02, "all methods": {"on_each_member's_sign": {"agree": 2, "disagree": 0}, "on_each_pair's_order": {"agree": 1, "disagree": 0}}, "PBEsol against r²SCAN": {"on_each_member's_sign": {"agree": 2, "disagree": 0}, "on_each_pair's_order": {"agree": 1, "disagree": 0}, "mean_difference": -0.0045, "mean_absolute_difference_as_percent_of_the_mean_size": 0.5, "mean_absolute_difference_in_changes_between_members_as_percent_of_their_mean_size": 2.8}, "LAK against r²SCAN": {"on_each_member's_sign": {"agree": 2, "disagree": 0}, "on_each_pair's_order": {"agree": 1, "disagree": 0}, "mean_difference": -0.0105, "mean_absolute_difference_as_percent_of_the_mean_size": 1.2, "mean_absolute_difference_in_changes_between_members_as_percent_of_their_mean_size": 2.0}}}, {"quantity": "one face's added resistivity times the film's thickness, in µΩ cm nm", "methods_and_checks": ["Plane-wave PAW DFT in the DFT code gave the probabilities with which the face reflects each Bloch state at the Fermi level of a half-infinite crystal into each other one. Boltzmann's equation then gave what that costs a current along the face, with the crystal's own band velocities and one mean free path for all states. Nothing is fitted. Structures were relaxed in r²SCAN (with rVV10 under a sheet), in cells about 1 nm wide, but for steps and ordered layers. A learned potential first relaxed any defects and roughness, and annealed or melted any cover that was laid at random, which may have ordered. All methods share those structures. Faces and their endings were chosen by their geometry, and not by their energies. drift_lost is 0 for a face that keeps every electron's velocity along it, and 1 for a diffuse one, and it passes 1 where electrons are turned back. One minus it is the specularity that gives a thick film the same resistivity under Fuchs' boundary condition on this crystal's own Fermi surface. That isn't the one that the free-electron formula would fit, nor the share that keeps its wavevector. The added resistivity times the thickness is for one such face on a film that is much thicker than the mean free path, and doesn't depend on that path. Both are means over the current's directions in the face, unless one is named. A point defect's cross-section is the rise in drift_lost over the flat bare face's, times the area for each defect. The atoms are frozen. Left out are roughness on scales beyond the cell, any conduction by surface states or by a covering layer itself, collisions while an electron lingers at the face, and a thin film's own quantised bands. This method missed its lab check. The main method differed from 14 measured rises in resistivity of thin single-crystal films, of 6 elemental metals, by a factor of 1.8 on average (all too low), with a guessed roughness or cover and the other face diffuse. In the one magnet it was over fourfold too low. It differed from 12 measured effects of covering or roughening a face by a factor of 2.0 on average, and on differences between one metal's covers did hardly better than predicting none. Nearly all of those measurements are from one laboratory. No compound has a firm check. Earlier calculations of scattering at faces missed too. For adsorbates in eight small cells, a cutoff of 570 eV, a thicker slab and a denser self-consistent mesh each moved drift_lost by at most 1.5%, four times the summed k-points by at most 3% (but one bare face's by 7%), and a deeper and finer relaxation by at most 6%. Cells 1.5 times as wide moved it by at most 3% for four rough faces and by +13% for an oxidised one, and raised four lone adsorbates' cross-sections by 0 to 23%. A smearing of 0.2 eV can itself change a face's reflections. Quantum wave packets, in tight-binding models fitted to DFT, were run on wide unrelaxed films 4 to 10 nm thick, with a lifetime of 15 fs. Their rise over the bulk's resistivity was the following multiple of this model's for the same finite film: 1.07 to 1.4 for rough Cu(111) and Cu(100), 1.4 to 1.6 for rough Rh(111), 1.6 to 2.4 for rough Mo(100), 0.8 to 0.9 for flat Cu(111), 1.2 to 1.3 for flat Rh(111), and 1.6 to 1.9 for flat Mo(100). On flat Cu(100) they gave a rise of 2 to 4%, where this model gives under 0.5%."], "members": [{"member": "NiAl(100), ending in Al", "note": "Sample 2 of the layer is at least partly crystalline: in its most ordered slice of 16 heavy atoms, the strongest Bragg peak off the normal is 0.93 of the way from that of random places to a lattice's. Its two samples' drift_lost differs by 0.16.", "r²SCAN": 8.74, "PBEsol": 8.8, "LAK": 8.53}, {"member": "NiAl(110)", "note": "Its two samples' drift_lost differs by 0.08.", "r²SCAN": 14.14, "PBEsol": 13.96, "LAK": 14.11}], "agreement": {"margin": 0.3, "all methods": {"on_each_member's_sign": {"agree": 2, "disagree": 0}, "on_each_pair's_order": {"agree": 1, "disagree": 0}}, "PBEsol against r²SCAN": {"on_each_member's_sign": {"agree": 2, "disagree": 0}, "on_each_pair's_order": {"agree": 1, "disagree": 0}, "mean_difference": -0.06, "mean_absolute_difference_as_percent_of_the_mean_size": 1.0, "mean_absolute_difference_in_changes_between_members_as_percent_of_their_mean_size": 4.4}, "LAK against r²SCAN": {"on_each_member's_sign": {"agree": 2, "disagree": 0}, "on_each_pair's_order": {"agree": 1, "disagree": 0}, "mean_difference": -0.12, "mean_absolute_difference_as_percent_of_the_mean_size": 1.0, "mean_absolute_difference_in_changes_between_members_as_percent_of_their_mean_size": 3.3}}}]}